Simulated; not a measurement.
{"formula": "K2MgNp2Se6", "space_group": "C2/m", "property": "orbital make-up of the electronic states", "method": {"name": "r²SCAN+rVV10, with Löwdin's projections of the states", "program": "our DFT code", "known_error": "In our tests on 61 crystals, our DFT code and VASP agreed within 0.05 eV on a centre and 1 point on a share nine times in ten, but another choice of orbitals often changes a share by 10 to 60% of itself, and typically moves a centre by 0.1 eV, or by 0.3 for an early metal's d and 0.7 for a metal's p."}, "notes": ["Our DFT code projects the states on free atoms' orbitals, made orthogonal by Löwdin's method, and our own script averages over energy, so counts and shares are approximate.", "A shell's centre is the mean energy of the middle 80% of its filled states, over all its element's atoms, and its marks are the means around their 10% and 90% points. Its count includes its share of the bonds, so a formally empty shell has one too.", "Energies are from the valence-band top, and states are counted down to −12 eV, or −17 for K 3p, Np 6d and Se 4p. A shell may have gaps between its marks, so its centre is a mean and needn't be a level. Weight in a distant band can pull a mark far out, and the centre too.", "In reality the 5f states of Np are much changed by spin–orbit coupling and by correlation, which are left out, so their figures are only a rough guide.", "The shares of the highest filled and the lowest empty state are means over any states that are degenerate with them. Those within 0.3 eV can differ, since a flatter band nearby can outweigh that state.", "The rest of the states lies in shells that aren't named, such as most elements' outer s, or in no orbital, as between the atoms. Most metals' empty p shells aren't projected on, so their neighbours' counts and shares take in part of that weight.", "The d shell of Np is wide enough to take in part of the neighbours' states, so its weight in the filled states can be too high.", "These states are calculated without spin–orbit coupling, which would split Se 4p.", "The remaining notes are on the crystal's structure and ground state.", "A partly filled 5f shell has several states in r²SCAN, and a calculation can end in one that is up to 0.1 eV per atom above the lowest, with another gap and another ranking of the magnetic orders.", "The ground state's moments on neptunium are the spins alone, without the orbital moments that spin–orbit coupling brings. The real moments on neptunium, and their order, may be quite different, or they may vanish.", "r²SCAN puts the filled 5f levels of neptunium too high and the empty ones too low, so the real gap may be much wider than r²SCAN's.", "With spin–orbit coupling a gap in r²SCAN+rVV10 is usually too narrow, so it needn't be nearer the real one than the gap without.", "r²SCAN+rVV10 can choose the wrong magnetic order, or give one to a crystal that really has none."], "values": {"filled_shells": {"K 3p": {"electrons_per_atom": 6.0, "centre_eV": -13.18, "lower_mark_eV": -13.3, "upper_mark_eV": -13.0}, "Np 6d": {"electrons_per_atom": 2.3, "centre_eV": null, "lower_mark_eV": null, "upper_mark_eV": -1.1}, "Np 5f": {"electrons_per_atom": 3.9, "centre_eV": -0.58, "lower_mark_eV": -1.5, "upper_mark_eV": -0.1}, "Se 4p": {"electrons_per_atom": 4.7, "centre_eV": -1.55, "lower_mark_eV": -2.8, "upper_mark_eV": -0.5}}, "shares_within_0.3_eV_of_the_valence_band_top_percent": {"Np 5f": 62, "Se 4p": 35, "Np 6d": 1, "the rest": 2}, "shares_within_0.3_eV_of_the_conduction_band_bottom_percent": {"Np 5f": 83, "Se 4p": 12, "Np 6d": 3, "the rest": 3}, "shares_of_the_highest_filled_state_percent": {"Np 5f": 57, "Se 4p": 41, "Np 6d": 1, "the rest": 2}, "shares_of_the_lowest_empty_state_percent": {"Np 5f": 82, "Se 4p": 10, "Np 6d": 5, "the rest": 3}}, "structure": {"cell": {"a": 7.094, "b": 12.276, "c": 8.028, "beta": 106.93}, "sites": [["K", "4g", 0, 0.1655, 0], ["Mg", "2c", 0, 0, 0.5], ["Np", "4h", 0, 0.3337, 0.5], ["Se", "4i", 0.2622, 0, 0.3005], ["Se", "8j", 0.2324, 0.166, 0.7013]], "relaxed_in": "r²SCAN+rVV10", "starting_structure": "a calculated one from the Alexandria database"}, "ground_state": {"method": "r²SCAN+rVV10", "program": "our DFT code", "energy_above_hull_meV_per_atom": 30, "magnetic_order": "antiferromagnetic"}, "notes_on_the_results": {"notes": ["Part of Np 6d lies far down, among the s bands, which pull its lower mark down to −11.7 eV, and can pull its centre too, which comes out at −3.39 eV, so neither is given as a value.", "The highest energy at which K 3p holds most of the states is −13.08 eV, and the next band begins 0.70 eV above that."]}, "run_times": {"this_property": ["Our DFT code, r²SCAN+rVV10 single point with density of states (11 atoms, 100 k-points, 800-point k-mesh for the density of states, spin-polarised): 9.2 min on 16 vCPUs (Intel Xeon)."]}}